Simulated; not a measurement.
{"title": "The binding of Ti–Ti pairs in Cu", "host": {"structure": "face-centred cubic", "space_group": "Fm-3m (225)", "sites_in_the_supercell": 108, "its_shortest_side_Å": 10.7}, "method": "Plane-wave PAW DFT in VASP 6.6.1, at 0 K and with no zero-point energy, in one periodic supercell of the ideal crystal. The learned potential PET-MAD proposed starts, and r²SCAN relaxed them. PBEsol and RPBE are single points on those structures, scaled to each one's own volume, and might themselves prefer others. All three share r²SCAN's corrections for a denser k-mesh and for elastic images. Relaxations were at a fixed lattice, at 420 eV on a 2×2×2 shifted mesh. The pairs' began shaken, and any symmetry that they nearly ended with was then made exact. The guests' values are from final single points at 500 eV, on a 4×4×4 shifted mesh, with Gaussian smearing of 0.2 eV extrapolated to none. The denser mesh is 6×6×6 shifted, with r²SCAN's density held, so VASP warns of its stress and forces, which aren't used. The potential relaxed 16 placings of the pair, and r²SCAN 3 of those: the nearest few, and the potential's lowest. So a lower form, or a bound one further apart, can have been missed. Alone, Ti was relaxed with spin. No lone moment over 0.15 μB lasted, so the pairs were first relaxed without spin, and their final points started with moments of one sign. A run with spin began with a few cycles of PBEsol+U, which aren't meant to converge, so that its moments started full. No value has a U.", "definitions": "A binding energy is the total energy of the two lone guests' cells, less that of the pair's cell and the perfect one, so it's positive where they attract. It's corrected for each cell's elastic energy with its periodic images, by point dipoles in an anisotropic continuum, from r²SCAN's stresses and stiffness in all three methods. Each guest is on the site that r²SCAN found lowest for it alone, of those listed as tried, and may shift in a pair. Only the lowest place of each sort is given, and another, such as a second kind of void, can lie within 0.03 eV. The host lacks only the atoms that the guests replace. No further vacancy, antisite or third guest takes part, and nothing precipitates, though any of those may lie far lower. Spins are collinear, with no spin–orbit coupling. A relaxation volume is that by which the free crystal would swell, and a moment is that in the atom's own sphere. A guest's neighbours are the host's atoms up to 0.35 Å beyond its nearest. A lone guest's offset of under 0.1 Å from its site may only be left from a shaken start.", "lab_check": "Pairs of two substitutional guests narrowly missed one of our marks against measurements. For five first-neighbour pairs of In in Cu and Ag, measured by perturbed angular correlation (tabulated by Baumvol et al., Phys. Rev. B 22, 5115), r²SCAN's mean error is 0.032 eV, or 29% of their mean binding, where the mark was 30%. But its mean error in their differences is 78% of the mean difference, where the mark was 70%. The sign is right in those five, and in five of six others of In in Ag (measured by Sternik and Królas). The sixth, In–Mn, attracts in the lab, while r²SCAN finds next to no binding. No other host, and no non-metal guest, was checked.", "known_errors": "The cell's size is probably the largest error. Going from 108 to 256 atoms moved r²SCAN's binding energy of the closest pair by 0.004 eV (2%) for Al–Al in Cu and 0.005 (10%) for Cu–Cu in Al, but by 0.08 (48%) for Ti–O in Al, whose greatest fell by 0.06 (60%). So one of under about 0.1 eV may be the cell's, even where the methods agree. Relaxing at the coarser settings can leave 0.02 eV, which is 20% of a weak binding of 0.1 eV. In five cases, denser meshes moved r²SCAN's by up to 0.024 eV (at most 14% of a case's largest), and the other two methods', with the shared correction, by up to 0.04 (at most 42%). In two, a higher cutoff with harder datasets moved them by up to 0.008 eV (5%). Those tests moved a lone guest's relaxation volume by up to 1.3 Å³ (20%). A harder search with the same potential, from another seed, found no lower pair in 6 of 6 cases. All these tests were in Al or Cu, but for one of the self-consistent mesh in Mo. Halving the smearing moves a binding energy by 0.005 eV on average (5% of a weak one), and by up to 0.025. No second code has repeated these values.", "host's_volume_per_atom_Å³": {"r²SCAN": 11.39, "PBEsol": 11.31, "RPBE": 12.41}, "lone_guests_in_r²SCAN": {"Ti": {"site": "in place of Cu", "neighbours_Å": "12 Cu at 2.57", "off_its_site_Å": 0.0, "Bader_charge": 1.39, "moment_μB": 0.0, "relaxation_volume_Å³": 5.2, "principal_elastic_dipoles_eV": [5.3, 5.3, 5.3]}}, "pairs": [{"distance_Å": 2.71, "binding_energy_eV": {"r²SCAN": -0.078, "PBEsol": -0.144, "RPBE": -0.034}, "of_which_the_corrections_eV": {"for_images": 0.016, "to_the_densest_mesh": -0.015}, "r²SCAN": {"their_sites'_distance_Å": 2.53, "shared_neighbours": 4, "change_in_relaxation_volume_Å³": 0.9, "host's_largest_move_Å": 0.08, "first Ti": {"neighbours_Å": "1 Cu at 2.52, 4 Cu at 2.55, 2 Cu at 2.57, 4 Cu at 2.61", "off_its_site_Å": 0.09, "Bader_charge": 1.29, "moment_μB": 0.42}, "second Ti": {"neighbours_Å": "1 Cu at 2.52, 4 Cu at 2.55, 2 Cu at 2.57, 4 Cu at 2.61", "off_its_site_Å": 0.09, "Bader_charge": 1.29, "moment_μB": 0.42}}}, {"distance_Å": 3.56, "binding_energy_eV": {"r²SCAN": 0.077, "PBEsol": 0.049, "RPBE": 0.09}, "of_which_the_corrections_eV": {"for_images": 0.01, "to_the_densest_mesh": -0.027}, "r²SCAN": {"their_sites'_distance_Å": 3.57, "shared_neighbours": 4, "host's_largest_move_Å": 0.07, "first Ti": {"neighbours_Å": "8 Cu at 2.57, 4 Cu at 2.58", "off_its_site_Å": 0.0, "Bader_charge": 1.4, "moment_μB": 0.0}, "second Ti": {"neighbours_Å": "8 Cu at 2.57, 4 Cu at 2.58", "off_its_site_Å": 0.0, "Bader_charge": 1.4, "moment_μB": 0.0}}}, {"distance_Å": 4.4, "binding_energy_eV": {"r²SCAN": 0.111, "PBEsol": 0.103, "RPBE": 0.116}, "of_which_the_corrections_eV": {"for_images": 0.011, "to_the_densest_mesh": -0.018}, "r²SCAN": {"their_sites'_distance_Å": 4.37, "shared_neighbours": 2, "host's_largest_move_Å": 0.05, "first Ti": {"neighbours_Å": "5 Cu at 2.56, 4 Cu at 2.57, 3 Cu at 2.58", "off_its_site_Å": 0.01, "Bader_charge": 1.38, "moment_μB": 0.0}, "second Ti": {"neighbours_Å": "5 Cu at 2.56, 4 Cu at 2.57, 3 Cu at 2.58", "off_its_site_Å": 0.01, "Bader_charge": 1.38, "moment_μB": 0.0}}}], "greatest_binding_energy_of_these_eV": {"r²SCAN": 0.111, "PBEsol": 0.103, "RPBE": 0.116}, "the_methods'_agreement": {"the_closest_form": "repels in r²SCAN, PBEsol and RPBE", "each_method's_lowest_form": "attracts in r²SCAN, PBEsol and RPBE", "methods_that_prefer_another_form_than_r²SCAN's_by_over_0.02_eV": "none"}, "pairing_constant": {"about": "The number of pairs over the product of the lone guests' numbers, all three counted per host atom, in a dilute solution at equilibrium. It's summed over the listed forms that bind, each by its number of orientations, and has no vibrational or magnetic entropy, so it's good only to an order of magnitude at best. It's less sure where a lone guest rattles on its site, as F does in Cu, whose 24 orientations could as well count as one. The guests may not move fast enough to reach it.", "log10_at_100_°C": {"r²SCAN": 2.6, "PBEsol": 2.5, "RPBE": 2.7}, "log10_at_400_°C": {"r²SCAN": 2.0, "PBEsol": 1.9, "RPBE": 2.0}}, "atoms_near_r²SCAN's_lowest_pair_Å": "Ti 0.00 0.00 0.00; Ti 1.80 1.80 -3.59; Cu -1.82 0.00 1.81; Cu 1.80 3.62 -5.40; Cu 0.00 -1.82 1.81; Cu 3.62 1.80 -5.40; Cu 1.83 -0.03 -1.79; Cu -0.03 1.83 -1.79; Cu -1.81 -1.81 -0.01; Cu 3.61 3.61 -3.58; Cu 1.82 0.01 1.81; Cu 0.01 1.82 1.81; Cu 1.79 -0.02 -5.40; Cu -0.02 1.79 -5.40; Cu -1.82 0.00 -1.82; Cu 1.80 3.62 -1.77; Cu 3.62 1.80 -1.77; Cu 0.00 -1.82 -1.82; Cu -1.82 1.82 0.01; Cu 1.82 -1.82 0.01; Cu -0.02 3.62 -3.59; Cu 3.62 -0.02 -3.59; Cu 1.82 1.82 -0.01; Cu -0.02 -0.02 -3.58", "doubts": ["Some of these results are doubtful; see the notes after them."], "notes_on_the_results": {"doubts": ["r²SCAN's binding energy is still +0.11 eV in the farthest form, so further shells, and the guests' periodic images, may matter too."]}, "run_times": ["a reference's energy against its size, by r²SCAN in VASP (1 atoms): 138 s on 32 vCPUs (AMD EPYC).", "a reference's energy against its size, by PBEsol in VASP (1 atoms): 50 s on 32 vCPUs (AMD EPYC).", "a reference's energy against its size, by RPBE in VASP (1 atoms): 55 s on 32 vCPUs (AMD EPYC).", "a relaxation by r²SCAN at the quick settings, in VASP, 5 runs (108 atoms): 539 to 2,123 s each on 32 vCPUs (AMD EPYC, Intel Xeon).", "the strained host, for its stiffness, by r²SCAN in VASP, 6 runs (1 atoms): 391 to 592 s each on 32 vCPUs (AMD EPYC).", "tests of the perfect cell for a distortion and a moment, by r²SCAN in VASP (108 atoms): 4,659 s on 32 vCPUs (AMD EPYC).", "a single point by r²SCAN at the final settings, and on a denser mesh with its density held, in VASP, 5 runs (108 atoms): 1,331 to 24,950 s each on 32 vCPUs (AMD EPYC, Intel Xeon).", "a search with the learned potential PET-MAD, 2 runs: 48 to 57 s each on 8 vCPUs (AMD EPYC).", "a single point by PBEsol at the final settings, in VASP, 5 runs (108 atoms): 366 to 6,926 s each on 32 vCPUs (AMD EPYC, Intel Xeon).", "a single point by RPBE at the final settings, in VASP, 5 runs (108 atoms): 449 to 3,340 s each on 32 vCPUs (AMD EPYC, Intel Xeon)."]}